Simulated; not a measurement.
{"title": "SiCl₄(g) → SiCl₃* + Cl*, at neighbouring atoms of two dimers in one row (bare Si and bare Si) on otherwise H-covered Si(001)-2×1", "sort": "dissociative adsorption", "process": "epitaxy on Si from the vapour, or its doping, pretreatment or contamination", "equation": "SiCl₄(g) → SiCl₃* + Cl*", "surface": "H-covered Si(001)-2×1: rows of dimers, eight to a cell. Each dangling bond bears H, except at the reacting site. The site is neighbouring atoms of two dimers in one row (Si and Si), which are bare. What it costs to uncover a site isn't counted. In the equation, * marks a group on the surface.", "molecules": ["silicon tetrachloride"], "series": [{"series": "dissociative adsorption, as the site changes (reaction: SiCl₄(g) → SiCl₃* + Cl*; crystal: Si; face: (001)-2×1; cover of the other sites: H)", "what_changes": "the site", "here": "at neighbouring atoms of two dimers in one row (bare Si and bare Si)"}, {"series": "dissociative adsorption, as the reaction changes (crystal: Si; face: (001)-2×1; cover of the other sites: H; at neighbouring atoms of two dimers in one row (bare Si and bare Si))", "what_changes": "the reaction", "here": "SiCl₄(g) → SiCl₃* + Cl*"}, {"series": "dissociative adsorption, as the site's atoms change (reaction: SiCl₄(g) → SiCl₃* + Cl*; crystal: Si; face: (001)-2×1; cover of the other sites: H; site: neighbouring atoms of two dimers in one row)", "what_changes": "the site's atoms", "here": "at neighbouring atoms of two dimers in one row (bare Si and bare Si)"}], "method": {"slab": "The slab has 7 atomic layers, and was built at the bulk's r²SCAN+rVV10 lattice constants. Its lowest two layers are held, as is the underside's ending of H. The top's reconstruction and cover were chosen, and weren't tested against others. For this record DFT relaxed all but the 64 held atoms of the slab's 158 (Si₁₁₂H₄₆), in a periodic cell of 15.37 by 15.37 Å at 90° (2.36 nm²) that is 27.5 Å high.", "dft": "Plane-wave PAW DFT in our DFT code, with a cutoff of 510 eV (around which the plane waves fade out), the single k-point (0.25, 0.25), Gaussian smearing of 0.02 eV and a dipole correction. Each gas is one molecule in a box, at the same cutoff. Structures were converged on r²SCAN+rVV10's own forces, to 0.03 eV/Å unless a doubt says otherwise, by our optimiser, in which a learned potential only chooses the next point. Each energy is then a single point with a search for lower electronic states, magnetic ones included. The values in HSE06-D3(BJ), rev-vdW-DF2 and RPBE are such single points on r²SCAN+rVV10's structures, and not those methods' own minima or saddles. RPBE has no dispersion term, so can put a state that dispersion binds, as it does a large adsorbed molecule, far too high.", "search": "Paths were searched with the potential PET-MAD (PET-MAD-S 1.6, learned from r²SCAN without spin), with D3(BJ) added. From 2 choices of reacting atoms it relaxed 96 poses with the bonds half made, tried to climb from 2 of them to saddles, and drove the bonds from 10 other starts, and found 10 paths, repeats included. One of the lowest paths was then tried in DFT. Each saddle has a negative curvature in DFT, and was followed down on both sides. A lower path, or another reaction altogether, may exist. Any barrier between the gas and the path's start wasn't searched for in DFT.", "zero_point_terms": "They are harmonic, from the vibrations of 14 atoms at and around the reacting bonds, with all the others held. Each is for r²SCAN+rVV10's own states, and needn't suit a method whose value is between others."}, "known_errors": ["This sort of step missed our check against measurements. Against 3 measured activation energies of hydrides' and HCl's sticking on Si(001) and Ge(001), with zero-point terms added and the lowest of our mechanisms for each, r²SCAN+rVV10 was off by 0.33 eV on average (98% of their mean size), and too low in each. On the same structures the error was 0.26 eV (77%) in HSE06-D3(BJ), 0.21 eV (62%) in rev-vdW-DF2, 0.19 eV (57%) in RPBE. An apparent activation energy of sticking is only a rough measure of the saddle's energy from the gas.", "In 94 random steps of this kind, a second search with two to four times the tries found a path more than 0.1 eV lower, or one with no barrier, in 6, where barriers averaged 1.0 eV. Six slower ones hadn't ended, and neither search can find a mechanism that wasn't among its routes.", "On our structures, mostly of non-metals, VASP's single points repeated 133 of r²SCAN+rVV10's barriers to 0.008 eV on average (1% of their mean size), and 159 reaction energies to 0.012 eV (1%). A finer k-mesh moved such values by under 0.01 eV on average (under 1%), and by 0.17 eV at most.", "Energies are electronic ones, extrapolated to no smearing, with no zero-point, thermal or entropy terms and no spin–orbit coupling. They hold for this slab and coverage, and the slab's size wasn't varied for this case."], "reacting_bonds": {"site_and_mechanism": "SiCl₃ goes to a surface Si atom and Cl to the other", "bonds_to_form": ["Si159–Si15", "Cl160–Si11"], "bonds_to_break": ["Si159–Cl160"]}, "outcome": "One saddle was found on the path.", "values": [{"quantity": "barrier", "definition": "The energy of the saddle less that of the path's start.", "eV": {"r²SCAN+rVV10": 0.46, "HSE06-D3(BJ)": 0.49, "rev-vdW-DF2": 0.25, "RPBE": 0.54}, "agreement": "The slab's 3 methods with dispersion span 0.24 eV, or 52% of r²SCAN+rVV10's value.", "zero_point_term_to_add_eV": {"r²SCAN+rVV10": -0.02}}, {"quantity": "saddle's energy from the gas", "definition": "The energy of the saddle less that of the reactants apart. It's negative where the saddle lies below the gas's level.", "eV": {"r²SCAN+rVV10": 0.09, "HSE06-D3(BJ)": -0.07, "rev-vdW-DF2": -0.14, "RPBE": 0.81}, "agreement": "The slab's 3 methods with dispersion disagree on the sign, and span 0.23 eV. RPBE, without dispersion, has the same sign as r²SCAN+rVV10.", "zero_point_term_to_add_eV": {"r²SCAN+rVV10": -0.01}}, {"quantity": "reverse barrier", "definition": "The energy of the saddle less that of the path's end. In RPBE, another of the path's saddles or minima gives a larger value, which is the one given.", "eV": {"r²SCAN+rVV10": 2.71, "HSE06-D3(BJ)": 2.84, "rev-vdW-DF2": 2.54, "RPBE": 2.61}, "agreement": "The slab's 3 methods with dispersion span 0.30 eV, or 11% of r²SCAN+rVV10's value.", "zero_point_term_to_add_eV": {"r²SCAN+rVV10": -0.04}}, {"quantity": "largest rise", "definition": "Each method's own largest rise from one state to a later one, between the reactants and the products, among the states that it calculated. In r²SCAN+rVV10 it's from the path's start to the saddle.", "eV": {"r²SCAN+rVV10": 0.46, "HSE06-D3(BJ)": 0.49, "rev-vdW-DF2": 0.25, "RPBE": 0.81}, "agreement": "The slab's 3 methods with dispersion span 0.24 eV, or 52% of r²SCAN+rVV10's value.", "zero_point_term_to_add_eV": {"r²SCAN+rVV10": -0.02}}, {"quantity": "adsorption energy", "definition": "The energy of the path's start less that of the reactants apart. It's negative where the gas binds, before it reacts. Only places near the reacting sites were searched.", "eV": {"r²SCAN+rVV10": -0.37, "HSE06-D3(BJ)": -0.56, "rev-vdW-DF2": -0.39, "RPBE": 0.27}, "agreement": "The slab's 3 methods with dispersion agree on the sign, and span 0.19 eV, or 51% of r²SCAN+rVV10's value. RPBE, without dispersion, has the opposite sign to r²SCAN+rVV10.", "zero_point_term_to_add_eV": {"r²SCAN+rVV10": 0.01}}, {"quantity": "reaction energy", "definition": "The energy of the path's end less that of the reactants apart. It's negative where the step releases energy. The product is the minimum in which this path ends, and may not be the lowest.", "eV": {"r²SCAN+rVV10": -2.62, "HSE06-D3(BJ)": -2.91, "rev-vdW-DF2": -2.68, "RPBE": -1.75}, "agreement": "The slab's 3 methods with dispersion agree on the sign, and span 0.29 eV, or 11% of r²SCAN+rVV10's value. RPBE, without dispersion, has the same sign as r²SCAN+rVV10.", "zero_point_term_to_add_eV": {"r²SCAN+rVV10": 0.03}}], "rate_constants": {"about": "log₁₀ of rates in s⁻¹ over one saddle at one site, by harmonic transition-state theory. Each takes its method's energies, and r²SCAN+rVV10's quantum vibrations of the atoms that the zero-point terms cover, with those under 50 cm⁻¹ raised to that. The spread is that of the methods with dispersion. It isn't the whole error, since tunnelling, other paths, anharmonic motion and the other atoms' entropy are left out. None is given where a barrier is too low for the theory, or from a molecule that the method binds by under 3kT. They haven't been checked against measurements, and aren't rates of growth or etching.", "tables": [{"of": "From the gas over the saddle. It's for a free site and an ideal gas at 1 Torr, and holds while adsorbed molecules mostly desorb again. None is given where they would mostly fill the site.", "rates": [{"celsius": 400, "log10_per_second": {"r²SCAN+rVV10": 0.8, "HSE06-D3(BJ)": 2.0, "rev-vdW-DF2": 2.5, "RPBE": -4.6}, "spread_in_decades": 1.7}, {"celsius": 600, "log10_per_second": {"r²SCAN+rVV10": 1.2, "HSE06-D3(BJ)": 2.1, "rev-vdW-DF2": 2.5, "RPBE": -3.0}, "spread_in_decades": 1.3}, {"celsius": 800, "log10_per_second": {"r²SCAN+rVV10": 1.4, "HSE06-D3(BJ)": 2.2, "rev-vdW-DF2": 2.5, "RPBE": -1.9}, "spread_in_decades": 1.1}, {"celsius": 1000, "log10_per_second": {"r²SCAN+rVV10": 1.6, "HSE06-D3(BJ)": 2.3, "rev-vdW-DF2": 2.6, "RPBE": -1.2}, "spread_in_decades": 1.0}]}, {"of": "From the path's start over the saddle. The molecule can desorb instead, so this doesn't rank gases by how readily they react.", "rates": [{"celsius": 400, "log10_per_second": {"r²SCAN+rVV10": 9.1, "HSE06-D3(BJ)": 8.9, "rev-vdW-DF2": 10.7, "RPBE": null}, "spread_in_decades": 1.8}, {"celsius": 600, "log10_per_second": {"r²SCAN+rVV10": 9.9, "HSE06-D3(BJ)": 9.7, "rev-vdW-DF2": 11.1, "RPBE": null}, "spread_in_decades": 1.4}, {"celsius": 800, "log10_per_second": {"r²SCAN+rVV10": 10.4, "HSE06-D3(BJ)": 10.2, "rev-vdW-DF2": 11.4, "RPBE": null}, "spread_in_decades": 1.2}, {"celsius": 1000, "log10_per_second": {"r²SCAN+rVV10": 10.7, "HSE06-D3(BJ)": 10.6, "rev-vdW-DF2": 11.5, "RPBE": null}, "spread_in_decades": 0.9}]}, {"of": "Backwards from the path's end over the saddle. In RPBE another saddle or minimum gives a larger rise, so there the step is probably slower.", "rates": [{"celsius": 400, "log10_per_second": {"r²SCAN+rVV10": -7.1, "HSE06-D3(BJ)": -8.0, "rev-vdW-DF2": -5.8, "RPBE": -5.9}, "spread_in_decades": 2.2}, {"celsius": 600, "log10_per_second": {"r²SCAN+rVV10": -2.4, "HSE06-D3(BJ)": -3.2, "rev-vdW-DF2": -1.4, "RPBE": -1.5}, "spread_in_decades": 1.8}, {"celsius": 800, "log10_per_second": {"r²SCAN+rVV10": 0.5, "HSE06-D3(BJ)": -0.1, "rev-vdW-DF2": 1.3, "RPBE": 1.2}, "spread_in_decades": 1.4}, {"celsius": 1000, "log10_per_second": {"r²SCAN+rVV10": 2.5, "HSE06-D3(BJ)": 2.0, "rev-vdW-DF2": 3.2, "RPBE": 3.1}, "spread_in_decades": 1.2}]}]}, "notes": ["Where two minima follow each other on the path, the saddle between them wasn't located. They can differ in conformation or in bonding.", "HSE06-D3(BJ)'s values are less sure, since the program warned of the saddle (dispersion reference change)."], "states": {"about": "All of these are r²SCAN+rVV10's, unless a key names another method. An atom's number is its place in the cell, and a bonded neighbour is any atom within about 1.3 times the sum of the covalent radii, which at a saddle can be a mere contact. Energies count from the surface before the step, with any arriving gas far away. An imaginary wavenumber is from DFT's curvature along a direction that the optimiser's model gave, so its size is a lower limit. Stiff vibrations are the harmonic ones above 1300 cm⁻¹, of the atoms around the reacting bonds alone. Bader's charges are left out where their basins were doubtful, and on a slab with covalent bonds between like atoms, where their signs can mislead. Löwdin's are on another scale, and are too positive by the electrons that their orbitals miss, as their mean shows. Atoms' moments are Hirshfeld's. A slab's gap and edges are those of the whole thin slab at its k-points, surface states and underside included, so they aren't the material's own. Those points omit Γ, so they can overstate even the slab's gap, and serve only to compare states. Where a molecule has no bound empty level, its LUMO is a state of its box. The dipole is the whole cell's, and is positive where its positive end is on top.", "in_order": [{"state": "the surface before the step", "is": "a minimum", "stiff_vibrations_per_cm": [2157, 2160], "bonded_neighbours_Å": {"Si11": "Si27 2.34, Si23 2.34, Si12 2.40", "Si15": "Si31 2.34, Si27 2.34, Si16 2.40"}, "loewdin_charges_e": {"Si11": 0.03, "Si15": 0.02, "mean of all atoms": 0.04}, "moments_muB": {"cell": 0.0, "Si15": -0.57, "Si11": 0.57}, "gap_eV": {"r²SCAN+rVV10": 1.24, "HSE06-D3(BJ)": 1.55}, "band_edges_from_the_vacuum_eV": {"r²SCAN+rVV10": {"highest_filled": -5.13, "lowest_empty": -3.89}, "HSE06-D3(BJ)": {"highest_filled": -5.3, "lowest_empty": -3.74}}, "dipole_e_Å": 0.19}, {"state": "the arriving gas", "is": "a molecule of SiCl₄", "lengths_Å": {"Si159–Cl160": 2.02}, "bonded_neighbours_Å": {"Si159": "Cl160 2.02, Cl161 2.02, Cl162 2.02, Cl163 2.02", "Cl160": "Si159 2.02"}, "loewdin_charges_e": {"Si159": 1.19, "Cl160": -0.2, "mean of all atoms": 0.08}, "homo_lumo_gap_eV": {"r²SCAN+rVV10": 7.08, "HSE06-D3(BJ)": 7.89}}, {"state": "the path's start", "is": "a minimum", "energy_eV": -0.37, "lengths_Å": {"Si159–Si15": 4.01, "Cl160–Si11": 4.03, "Si159–Cl160": 2.03}, "stiff_vibrations_per_cm": [2154, 2157], "bonded_neighbours_Å": {"Si11": "Si27 2.34, Si23 2.34, Si12 2.40", "Si15": "Si27 2.34, Si31 2.34, Si16 2.39", "Si159": "Cl163 2.02, Cl161 2.02, Cl162 2.03, Cl160 2.03", "Cl160": "Si159 2.03"}, "loewdin_charges_e": {"Si11": 0.02, "Si15": 0.01, "Si159": 1.17, "Cl160": -0.19, "mean of all atoms": 0.04}, "moments_muB": {"cell": 0.0, "Si11": 0.56, "Si15": -0.52}, "gap_eV": {"r²SCAN+rVV10": 1.21, "HSE06-D3(BJ)": 1.53}, "dipole_e_Å": 0.24}, {"state": "intermediate 1", "is": "a minimum", "energy_eV": -0.34, "lengths_Å": {"Si159–Si15": 3.92, "Cl160–Si11": 3.96, "Si159–Cl160": 2.03}}, {"state": "the saddle", "is": "a saddle", "energy_eV": 0.09, "lengths_Å": {"Si159–Si15": 2.79, "Cl160–Si11": 3.49, "Si159–Cl160": 2.07}, "angles_deg": {"Cl160–Si159–Si15": 83, "Si159–Cl160–Si11": 117}, "imaginary_wavenumber_per_cm": 208, "stiff_vibrations_per_cm": [2168, 2175], "bonded_neighbours_Å": {"Si11": "Si27 2.30, Si23 2.32, Si12 2.39", "Si15": "Si27 2.35, Si31 2.37, Si16 2.40, Si159 2.79", "Si159": "Cl162 2.07, Cl161 2.07, Cl160 2.07, Cl163 2.08, Si15 2.79", "Cl160": "Si159 2.07"}, "loewdin_charges_e": {"Si11": 0.13, "Si15": -0.01, "Si159": 1.05, "Cl160": -0.2, "mean of all atoms": 0.04}, "moments_muB": {"cell": 0.0, "Si11": 0.33, "Si15": -0.17}, "gap_eV": {"r²SCAN+rVV10": 0.52, "HSE06-D3(BJ)": 0.7}, "dipole_e_Å": -0.35}, {"state": "intermediate 2", "is": "a minimum", "energy_eV": -2.62, "lengths_Å": {"Si159–Si15": 2.33, "Cl160–Si11": 2.08, "Si159–Cl160": 4.02}, "stiff_vibrations_per_cm": [2168, 2173], "bonded_neighbours_Å": {"Si11": "Cl160 2.08, Si23 2.34, Si27 2.36, Si12 2.42", "Si15": "Si159 2.33, Si27 2.37, Si31 2.37, Si16 2.41", "Si159": "Cl162 2.05, Cl163 2.05, Cl161 2.05, Si15 2.33", "Cl160": "Si11 2.08"}, "loewdin_charges_e": {"Si11": 0.37, "Si15": -0.02, "Si159": 0.93, "Cl160": -0.23, "mean of all atoms": 0.04}, "gap_eV": {"r²SCAN+rVV10": 1.96, "HSE06-D3(BJ)": 2.42}, "dipole_e_Å": -0.14}, {"state": "the path's end", "is": "a minimum", "energy_eV": -2.62, "lengths_Å": {"Si159–Si15": 2.34, "Cl160–Si11": 2.08, "Si159–Cl160": 4.6}, "stiff_vibrations_per_cm": [2163, 2172], "bonded_neighbours_Å": {"Si11": "Cl160 2.08, Si23 2.35, Si27 2.36, Si12 2.41", "Si15": "Si159 2.34, Si31 2.37, Si27 2.37, Si16 2.41", "Si159": "Cl163 2.04, Cl161 2.06, Cl162 2.06, Si15 2.34", "Cl160": "Si11 2.08"}, "loewdin_charges_e": {"Si11": 0.37, "Si15": -0.02, "Si159": 0.92, "Cl160": -0.24, "mean of all atoms": 0.04}, "gap_eV": {"r²SCAN+rVV10": 1.96, "HSE06-D3(BJ)": 2.41}, "dipole_e_Å": -0.11}]}, "structures": {"about": "Positions in Å of the reacting groups and the atoms that hold them, with the vacuum along +z. The slab is periodic in its plane, so two bonded atoms may be printed a cell apart. The minima and saddles are r²SCAN+rVV10's.", "the path's start": "Si11 8.42 7.68 14.93; Si12 10.82 7.68 14.99; Si15 8.44 11.54 14.91; Si16 10.83 11.54 14.98; Si23 7.79 5.76 13.76; Si27 7.77 9.61 13.78; Si31 7.79 13.47 13.76; Si159 6.52 11.46 18.44; Cl160 6.03 9.80 17.39; Cl161 8.52 11.49 18.75; Cl162 5.97 13.12 17.42; Cl163 5.57 11.43 20.22", "the saddle": "Si11 8.50 7.70 14.72; Si12 10.87 7.69 14.96; Si15 8.48 11.53 15.06; Si16 10.88 11.54 14.97; Si23 7.77 5.72 13.74; Si27 7.76 9.68 13.80; Si31 7.81 13.43 13.82; Si159 7.96 11.35 17.80; Cl160 9.00 9.56 17.63; Cl161 9.09 13.09 17.79; Cl162 6.00 11.42 17.13; Cl163 7.57 11.26 19.84", "the path's end": "Si11 8.41 7.64 14.95; Si12 10.82 7.68 14.99; Si15 8.44 11.55 14.99; Si16 10.85 11.53 14.99; Si23 7.80 5.74 13.72; Si27 7.77 9.61 13.81; Si31 7.81 13.47 13.77; Si159 7.72 12.05 17.16; Cl160 7.63 7.46 16.87; Cl161 9.14 13.27 18.00; Cl162 5.97 13.13 17.08; Cl163 7.40 10.51 18.47"}, "run_times": ["relaxations with the learned potential PET-MAD and D3(BJ) (158 atoms): 51 s on 8 vCPUs (AMD EPYC).", "r²SCAN+rVV10 relaxation in our DFT code, with the learned potential PET-MAD choosing the steps, 6 runs (158 to 163 atoms): 43 to 257 s each on 16 vCPUs (AMD EPYC, Intel Xeon).", "r²SCAN+rVV10 single point in our DFT code, with a search for lower electronic states, 11 runs (158 to 163 atoms): 147 to 528 s each on 16 vCPUs (AMD EPYC, AMD EPYC 9755, Intel Xeon).", "search for the step's paths with the learned potential PET-MAD and D3(BJ) (163 atoms): 1,375 s on 16 vCPUs (Intel Xeon).", "r²SCAN+rVV10 relaxation of a molecule in our DFT code, with the learned potential PET-MAD choosing the steps (5 atoms): 13 s on 8 vCPUs (AMD EPYC).", "r²SCAN+rVV10 single point of a molecule in our DFT code, with a search for lower electronic states (5 atoms): 20 s on 8 vCPUs (AMD EPYC).", "r²SCAN+rVV10 search for saddles and their ends in our DFT code, with the learned potential PET-MAD choosing the steps (163 atoms): 18,023 s on 16 vCPUs (AMD EPYC).", "rev-vdW-DF2 single point of a molecule in our DFT code, with a search for lower electronic states (5 atoms): 12 s on 8 vCPUs (AMD EPYC).", "RPBE single point of a molecule in our DFT code, with a search for lower electronic states (5 atoms): 16 s on 8 vCPUs (Intel Xeon).", "HSE06-D3(BJ) single point of a molecule in our DFT code, with a search for lower electronic states (5 atoms): 14 s on 8 vCPUs (AMD EPYC).", "rev-vdW-DF2 single point in our DFT code, with a search for lower electronic states (158 atoms): 150 s on 16 vCPUs (AMD EPYC).", "RPBE single point in our DFT code, with a search for lower electronic states (158 atoms): 111 s on 16 vCPUs (AMD EPYC).", "HSE06-D3(BJ) single point in our DFT code, with a search for lower electronic states (158 atoms): 21 s on one H200.", "rev-vdW-DF2 single points on 4 structures in our DFT code, with a search for lower electronic states (163 atoms): 559 s on 16 vCPUs (AMD EPYC).", "RPBE single points on 4 structures in our DFT code, with a search for lower electronic states (163 atoms): 363 s on 16 vCPUs (AMD EPYC).", "HSE06-D3(BJ) single points on 4 structures in our DFT code, with a search for lower electronic states (163 atoms): 101 s on one H100.", "r²SCAN+rVV10 force constants by finite differences in our DFT code, 5 runs (158 to 163 atoms): 1,448 to 5,655 s each on 16 vCPUs (AMD EPYC, Intel Xeon).", "r²SCAN+rVV10 force constants by finite differences in our DFT code (5 atoms): 76 s on 8 vCPUs (AMD EPYC)."]}